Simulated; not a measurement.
{"formula": "Ba7RhAu4", "space_group": "Cm", "property": "Mössbauer parameters", "of": {"nucleus": "197Au"}, "method": {"name": "r²SCAN", "program": "our DFT code", "known_error": "Those of linear gold(I) were 11 to 38% too small, and those of square-planar gold(III) up to 1.9 mm/s off, most of all where the measured one is near zero."}, "notes": ["Spin–orbit coupling is left out, which can move the gradients at and beside Au. In our tests it moved some heavy elements' by next to nothing, and Bi's in Bi₂Se₃ by over half.", "Where the asymmetry is near 1, the signs and Vzz's axis say little.", "The line was fitted to shifts from −1.47 to +2.45 mm/s, so one outside that range may be further off."], "values": {"sites": {"Au1": {"isomer_shift_mm_per_s": null, "quadrupole_splitting_mm_per_s": -0.66, "Vzz_1e21_V_per_m2": -5.54, "asymmetry": 0.87, "Vzz_axis": "along c (towards a neighbouring Ba)"}, "Au2": {"isomer_shift_mm_per_s": null, "quadrupole_splitting_mm_per_s": -0.91, "Vzz_1e21_V_per_m2": -7.93, "asymmetry": 0.7, "Vzz_axis": "along c (towards a neighbouring Ba)"}, "Au3": {"isomer_shift_mm_per_s": null, "quadrupole_splitting_mm_per_s": -1.19, "Vzz_1e21_V_per_m2": -10.4, "asymmetry": 0.7, "Vzz_axis": "at 87° to its shortest bond (to Ba)"}, "Au4": {"isomer_shift_mm_per_s": null, "quadrupole_splitting_mm_per_s": 0.63, "Vzz_1e21_V_per_m2": 5.92, "asymmetry": 0.15, "Vzz_axis": "at 38° to its shortest bond (to Ba)"}}}, "structure": {"cell": {"a": 15.367, "b": 4.568, "c": 13.832, "beta": 105.69}, "sites": [["Ba", "2a", 0, 0, 0], ["Ba", "2a", 0.068, 0, 0.5524], ["Ba", "2a", 0.2818, 0, 0.4036], ["Ba", "2a", 0.3794, 0, 0.7225], ["Ba", "2a", 0.5359, 0, 0.2629], ["Ba", "2a", 0.6895, 0, 0.8206], ["Ba", "2a", 0.7537, 0, 0.1298], ["Rh", "2a", 0.1388, 0, 0.1966], ["Au", "2a", 0.0348, 0, 0.7753], ["Au", "2a", 0.3346, 0, 0.9604], ["Au", "2a", 0.7294, 0, 0.5828], ["Au", "2a", 0.9113, 0, 0.3418]], "relaxed_in": "r²SCAN", "starting_structure": "a calculated one from the Alexandria database"}, "ground_state": {"method": "r²SCAN", "program": "our DFT code", "energy_above_hull_meV_per_atom": 30, "magnetic_order": "none"}, "repeats": [{"of": "a Mössbauer calculation", "report": ["Where the record gives no value, any figure that this repeat has for it isn't a value either.", "Mössbauer parameters of ¹⁹⁷Au, by VASP in r²SCAN, for the crystal at rest and without moments. Every atom is held where it was in our DFT code's calculation of the quadrupole splitting.", "Au1: quadrupole splitting −0.65 mm/s, from Vzz = −5.48 along c (towards a neighbouring Ba) and η = 0.84.", "Au2: quadrupole splitting −0.88 mm/s, from Vzz = −7.66 along c and η = 0.70.", "Au3: quadrupole splitting −1.16 mm/s, from Vzz = −10.2 at 87° to its shortest bond (to Ba) and η = 0.66.", "Au4: quadrupole splitting +0.55 mm/s, from Vzz = +5.20 at 40° to its shortest bond (to Ba) and η = 0.12.", "The isomer shift isn't repeated, since VASP gives no density at a nucleus.", "Vzz is in 10²¹ V/m², and the splitting is for Q = +547 mb.", "Spin–orbit coupling is left out, which can move the gradients at and beside Au.", "The number of sites follows from the structure, which the repeat holds, so it isn't checked.", "In our repeats of about 150 crystals, VASP's gradients of over 10²¹ V/m² at Os to Hg differed in size from those of our DFT code by a median 19%, and were the larger four times in five."]}], "notes_on_the_results": {"notes": ["The parameters are for atoms at rest. Velocities are for the γ ray of 77.3 keV. The splitting has the sign of eQVzz, for the ground level's tabulated quadrupole moment Q of +547 mb (Stone, IAEA, INDC(NDS)-0833, 2021). A site's number counts its element's sites in the structure's order.", "At Au1 the isomer shift comes out as +8.96 mm/s.", "At Au2 the isomer shift comes out as +7.46 mm/s.", "At Au3 the isomer shift comes out as +7.43 mm/s.", "At Au4 the isomer shift comes out as +8.86 mm/s.", "By Löwdin's projections in our DFT code, Au2's d orbitals hold 9.74 electrons, and dxy + dx²−y² − (dxz + dyz)/2 − dz² is −0.01, with z along the axis of Vzz; Au3's d orbitals hold 9.72 electrons, and dxy + dx²−y² − (dxz + dyz)/2 − dz² is −0.01, with z along the axis of Vzz; Au4's d orbitals hold 9.72 electrons, and dxy + dx²−y² − (dxz + dyz)/2 − dz² is +0.02, with z along the axis of Vzz. These counts move charge from anions to cations, so they compare only between sites with like neighbours, and to about 0.03 electron. A positive imbalance makes Vzz more positive, but uneven p orbitals, which aren't counted, often outweigh it.", "The isomer shift is against a source in Pt, from the density at the nucleus by a straight line that is fitted to the measured shifts of 12 sites. It misses those by nearly a fifth of their range, so the shift isn't given as a value."]}, "run_times": {"this_property": ["Our DFT code, r²SCAN single point with electric field gradients (12 atoms, 540 k-points): 52 s on 16 vCPUs (Intel Xeon).", "Our DFT code, r²SCAN single point with electric field gradients on a coarser k-mesh as a check (12 atoms, 225 k-points): 1.8 min on 4 vCPUs (Intel Xeon).", "Our DFT code, r²SCAN single point (12 atoms, 225 k-points): 43 s on 16 vCPUs (AMD EPYC).", "Together these used 32 vCPU-minutes."]}}